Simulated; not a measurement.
{"formula": "Cs2IrBr6", "space_group": "Fm-3m", "property": "relaxed structure and formation energy", "method": {"name": "r²SCAN+rVV10", "program": "Our DFT code, and our DFT code for spin–orbit coupling, in r²SCAN's locally collinear form"}, "notes": ["A learned potential took the relaxation's first steps, and DFT finished it. No distortion of lower symmetry was looked for, except any that an order of spins or orbitals brings, so the crystal may be unstable against one.", "The values with spin–orbit coupling rest on a further run, with no atom moved and the spins started along c. All the others leave it out. In our tests on six compounds, our DFT code and VASP differed by 0.01 eV per atom on average in the coupling's effect on the formation energy.", "The hull is built from a list of measured and predicted phases of these elements, in the same method. Most of those were relaxed by a learned potential and then loosely by DFT, which in a few left the potential's cell as it was.", "In our tests the cohesive energies of 22 transition metals missed by 0.4 eV per atom on average, and a compound carries its elements' errors in proportion.", "The states at the Fermi level are averaged over about 0.1 eV.", "The formation energy is relative to bcc Cs, fcc Ir and solid Br₂.", "Our list of phases has no other structure of this formula, so none was compared.", "Its two gaps alone don't show whether spin–orbit coupling has inverted the bands.", "Without a U, r²SCAN+rVV10 can turn an insulating oxide or halide with moments into a metal.", "The magnetic orders were compared without spin–orbit coupling, which is strong on Ir, and can change which is lowest.", "r²SCAN+rVV10 can give a metal moments that are too large, or that the real one lacks, and can choose the wrong order."], "caution": "Some of these results are doubtful; see the notes after them.", "structure": {"cell": {"a": 10.554}, "sites": [["Cs", "8c", 0.25, 0.25, 0.25], ["Ir", "4a", 0, 0, 0], ["Br", "24e", 0.2357, 0, 0]], "relaxed_in": "r²SCAN+rVV10", "before_relaxation": {"source": "a calculated one, made by putting other elements into a structure from the Materials Project or the Crystallography Open Database and relaxing it with the learned potential PET-OMat", "space_group": "Fm-3m", "cell": {"a": 11.007}, "sites": [["Cs", "8c", 0.25, 0.25, 0.25], ["Ir", "4a", 0, 0, 0], ["Br", "24e", 0.2276, 0, 0]]}}, "values": {"formation_energy_eV_per_atom": -1.168, "energy_above_hull_meV_per_atom": 0, "cohesive_energy_eV_per_atom": 3.17, "band_gap_eV": 0.0, "states_at_fermi_level_per_eV_per_atom": 0.3, "unenhanced_sommerfeld_coefficient_mJ_per_K2_per_mol_of_atoms": 0.71, "density_g_per_cm3": 5.3, "volume_Å3_per_atom": 32.65, "magnetic_order": "ferromagnetic", "kind_of_order_is_decided_in_this_method": false, "net_moment_μB_per_formula_unit": 1.0, "formation_energy_with_spin_orbit_eV_per_atom": -1.193, "band_gap_with_spin_orbit_eV": 0.17, "dimensions_of_bonding": 3, "is_polar": false, "nearest_neighbours_Å": {"Ir–Br": 2.49, "Cs–Br": 3.73}, "neighbours": {"Cs": "12 Br at 3.73 Å [CsBr₁₂ cuboctahedron]", "Ir": "6 Br at 2.49 Å [IrBr₆ octahedron]", "Br": "1 Ir at 2.49 Å and 4 Cs at 3.73 Å"}, "lowest_mixture_of_other_formulas": [{"formula": "Cs3Ir2Br9", "space_group": "P6_3/mmc", "share_of_atoms": 0.778, "formation_energy_eV_per_atom": -1.139, "structure_is_by_analogy": true}, {"formula": "CsBr3", "space_group": "Pnma", "share_of_atoms": 0.222, "formation_energy_eV_per_atom": -1.102, "structure_is_from": "the Materials Project"}], "energy_above_that_mixture_meV_per_atom": -37}, "notes_on_the_results": {"notes": ["The relaxed crystal is itself among the listed phases, one built by analogy with a form of Cs₂IrCl₆.", "The magnetic order is undecided, since the lowest states are too close to rank with confidence.", "A distortion to a lower symmetry strains the crystal by up to 0.3% and shifts atoms by up to 0.01 Å, which is averaged out in the structure that is given.", "Spin–orbit coupling takes its largest spin moment from 0.57 to 0.14 μB.", "The run with the coupling has a gap of 0.17 eV, and the ground state has none without it, where one under 0.05 eV counts as none.", "With spin–orbit coupling, Ir's spin density can point many ways within each atom, and r²SCAN has no unique form for that. The run with it takes the locally collinear form, which follows the spin's direction at each point. The gap and Ir's spin can depend strongly on that choice, and on the code. The projected form, which is our DFT code's default and takes only the spin along one axis, tends to give narrower gaps, and the multicollinear form wider ones. None is known to be the most accurate. We haven't tested this form's energies or densities of states against another code."], "on_the_method": {"known_error": "On compounds with a large volume per atom in our tests, it missed measured formation enthalpies by 0.06 eV per atom and volumes by 1.7% on average. Its competing phases and elements may have used any of our builds. Put on one zero, their energies agreed within 0.13 meV per atom in nine of ten, but about one magnetic run in fifty ended in another state."}}, "run_times": {"relaxation_and_ground_state": ["Our DFT code, r²SCAN+rVV10 single point, 10 runs: from 5 s (9 atoms, 4×4×4 k-mesh, light settings) to 24 s (9 atoms, 4×4×4 k-mesh, spin-polarised, light settings) on 4 vCPUs (Intel Xeon), summing to 2.0 min.", "Our DFT code, r²SCAN+rVV10 single point, 10 runs (spin-polarised): from 10 s (18 atoms, 32 k-points, light settings) to 3.5 min (36 atoms, 128 k-points) on 16 vCPUs (Intel Xeon), summing to 7.0 min.", "Our DFT code, r²SCAN+rVV10 relaxation, 5 runs (spin-polarised): from 10 s (9 atoms, 5×5×5 k-mesh, 5 steps) to 1.7 min (36 atoms, 36 k-points, 4 steps) on 16 vCPUs (Intel Xeon), summing to 2.8 min.", "Our DFT code, r²SCAN+rVV10 single point with band energies, 3 runs (9 atoms, 7×7×7 k-mesh, spin-polarised): from 13 s (bands at 18 k-points) to 24 s (bands at 101 k-points) on 16 vCPUs (Intel Xeon), summing to 59 s.", "Our DFT code, r²SCAN+rVV10 single point (9 atoms, 4×4×4 k-mesh, with the density of states on a finer mesh, spin-polarised): 16 s on 16 vCPUs (Intel Xeon).", "Our DFT code, r²SCAN+rVV10+SOC single point (9 atoms, 4×4×4 k-mesh, with the density of states on a finer mesh): 2.4 min on 16 vCPUs (Intel Xeon).", "Our DFT code, r²SCAN+rVV10+SOC single point with band energies (9 atoms, 4×4×4 k-mesh, bands at 13 k-points, with a search for the band edges over many further k-points): 49 s on 16 vCPUs (Intel Xeon).", "Together these used 3.9 vCPU-hours."]}}